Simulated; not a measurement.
{"formula": "La2YB10O19", "space_group": "C2", "property": "electric field gradients and quadrupole couplings", "method": {"name": "r²SCAN", "program": "dft", "known_error": "In our tests on 74 crystals, none a known magnet or with a U, 83 quadrupole couplings lay typically 10% from the measured ones, but small ones can be far off, and in four salts with nearly degenerate d orbitals Fe's Mössbauer splittings were mostly 1.6 to 3 times too large."}, "notes": ["The gradients are for atoms at rest. Vzz is the tensor's principal value of largest size. A coupling is the size of eQVzz/h, for the isotope's tabulated quadrupole moment Q (Stone, IAEA, INDC(NDS)-0833, 2021). A site's number counts its element's sites in the structure's order.", "The gradients are those of the magnetic state, whose order, uneven filling of the orbitals or slight distortion can give a site a gradient or an asymmetry that the structure's symmetry forbids. Where it makes a site's atoms differ, the largest is given. An NQR line leaves out the hyperfine field of that order, which would split it.", "The remaining notes are on the crystal's structure and ground state.", "Without a U, r²SCAN can turn an insulating oxide or halide with moments into a metal.", "r²SCAN can give a metal moments that are too large, or that the real one lacks, and can choose the wrong order."], "caution": "Some of these results are doubtful; see the notes after them.", "structure": {"cell": {"a": 11.077, "b": 6.58, "c": 9.152, "beta": 91.1}, "sites": [["La", "4c", 0.1613, 0, 0.6399], ["Y", "2a", 0, 0.178, 0], ["B", "4c", 0.0407, 0.679, 0.3337], ["B", "4c", 0.068, 0.3107, 0.3753], ["B", "4c", 0.1121, 0.4412, 0.7715], ["B", "4c", 0.1768, 0.9937, 0.2934], ["B", "4c", 0.2376, 0.9883, 0.0284], ["O", "2b", 0, 0.2393, 0.5], ["O", "4c", 0.013, 0.2916, 0.7556], ["O", "4c", 0.0737, 0.8781, 0.3601], ["O", "4c", 0.0698, 0.6467, 0.7281], ["O", "4c", 0.1104, 0.5244, 0.3865], ["O", "4c", 0.1537, 0.0229, 0.1377], ["O", "4c", 0.1453, 0.4393, 0.9295], ["O", "4c", 0.1787, 0.1905, 0.3683], ["O", "4c", 0.1955, 0.014, 0.8921], ["O", "4c", 0.2133, 0.3803, 0.6823]], "relaxed_in": "r²SCAN", "starting_structure": "a guess, made by putting other elements into another crystal's structure, and relaxing or resizing it with learned potentials"}, "values": {"sites": {"La": {"Vzz_1e21_V_per_m2": -7.31, "asymmetry": 0.57, "isotope": "139La", "quadrupole_coupling_size_MHz": 36.4, "highest_NQR_line_MHz": 7.54}, "Y": {"Vzz_1e21_V_per_m2": -6.15, "asymmetry": 0.51}, "B1": {"Vzz_1e21_V_per_m2": 2.63, "asymmetry": 0.06, "Vzz_axis": "at 88° to its shortest bond (to O)", "isotope": "11B", "quadrupole_coupling_size_MHz": 2.58, "highest_NQR_line_MHz": 1.29}, "B2": {"Vzz_1e21_V_per_m2": 0.36, "asymmetry": 0.86, "Vzz_axis": "at 79° to its shortest bond (to O)", "isotope": "11B", "quadrupole_coupling_size_MHz": 0.353, "highest_NQR_line_MHz": 0.197}, "B3": {"Vzz_1e21_V_per_m2": 0.31, "asymmetry": 0.95, "Vzz_axis": "at 84° to its shortest bond (to O)", "isotope": "11B", "quadrupole_coupling_size_MHz": 0.306, "highest_NQR_line_MHz": 0.174}, "B4": {"Vzz_1e21_V_per_m2": 0.61, "asymmetry": 0.6, "Vzz_axis": "towards a neighbouring O", "isotope": "11B", "quadrupole_coupling_size_MHz": 0.601, "highest_NQR_line_MHz": 0.318}, "B5": {"Vzz_1e21_V_per_m2": 2.4, "asymmetry": 0.51, "Vzz_axis": "at 90° to its shortest bond (to O)", "isotope": "11B", "quadrupole_coupling_size_MHz": 2.36, "highest_NQR_line_MHz": 1.23}, "O1": {"Vzz_1e21_V_per_m2": 9.96, "asymmetry": 0.4, "isotope": "17O", "quadrupole_coupling_size_MHz": 6.16, "highest_NQR_line_MHz": 1.8}, "O2": {"Vzz_1e21_V_per_m2": 7.9, "asymmetry": 0.83, "isotope": "17O", "quadrupole_coupling_size_MHz": 4.89, "highest_NQR_line_MHz": 1.33}, "O3": {"Vzz_1e21_V_per_m2": 8.92, "asymmetry": 0.84, "isotope": "17O", "quadrupole_coupling_size_MHz": 5.52, "highest_NQR_line_MHz": 1.5}, "O4": {"Vzz_1e21_V_per_m2": 7.9, "asymmetry": 0.45, "isotope": "17O", "quadrupole_coupling_size_MHz": 4.89, "highest_NQR_line_MHz": 1.41}, "O5": {"Vzz_1e21_V_per_m2": 7.46, "asymmetry": 0.3, "isotope": "17O", "quadrupole_coupling_size_MHz": 4.62, "highest_NQR_line_MHz": 1.36}, "O6": {"Vzz_1e21_V_per_m2": 8.0, "asymmetry": 0.38, "isotope": "17O", "quadrupole_coupling_size_MHz": 4.95, "highest_NQR_line_MHz": 1.45}, "O7": {"Vzz_1e21_V_per_m2": 8.23, "asymmetry": 0.63, "isotope": "17O", "quadrupole_coupling_size_MHz": 5.09, "highest_NQR_line_MHz": 1.43}, "O8": {"Vzz_1e21_V_per_m2": 8.17, "asymmetry": 0.78, "isotope": "17O", "quadrupole_coupling_size_MHz": 5.06, "highest_NQR_line_MHz": 1.39}, "O9": {"Vzz_1e21_V_per_m2": 4.83, "asymmetry": 0.7, "isotope": "17O", "quadrupole_coupling_size_MHz": 2.99, "highest_NQR_line_MHz": 0.832}, "O10": {"Vzz_1e21_V_per_m2": -8.78, "asymmetry": 0.92, "isotope": "17O", "quadrupole_coupling_size_MHz": 5.44, "highest_NQR_line_MHz": 1.46}}}, "ground_state": {"method": "r²SCAN", "program": "dft", "energy_above_hull_meV_per_atom": 66, "magnetic_order": "ferromagnetic", "kind_of_order_is_decided_in_this_method": false}, "notes_on_the_results": {"notes": ["By Löwdin's projections, B1's p orbital along the axis of Vzz holds 0.51 electrons, and the two across it 0.63 each on average; B4's p orbital along the axis of Vzz holds 0.56 electrons, and the two across it 0.60 each on average; B5's p orbital along the axis of Vzz holds 0.53 electrons, and the two across it 0.62 each on average. These counts move charge from anions to cations, so they compare only between sites with like neighbours, and to about 0.03 electron. In our tests an imbalance of under 0.2 electron followed the gradient poorly.", "At La, Y, O1, O2, O3, O4, O5, O6, O7, O8, O9 and O10, a coarser mesh of k-points may change the gradient by up to a quarter, or by 0.04 × 10²¹ V/m² where it is small.", "Where the asymmetry is near 1, Vzz's sign and axis say little.", "The remaining notes are on the crystal's structure and ground state.", "The magnetic order is undecided, since the lowest states are too close to rank with confidence.", "The ground state's Fermi level lies about 0.3 eV above a gap of about 5.8 eV, with 1 electron between them for every 32 atoms. A functional without exact exchange, or a high symmetry, can spread out a carrier that the real crystal traps."]}, "run_times": {"this_property": ["r²SCAN single point with electric field gradients, 2 runs (32 atoms, spin-polarised): 93 s (180 k-points) and 2.2 min (288 k-points) on 16 vCPUs (AMD EPYC).", "r²SCAN single point (32 atoms, 288 k-points, spin-polarised): 3.4 min on 16 vCPUs (AMD EPYC).", "Together these used 1.9 vCPU-hours."]}}